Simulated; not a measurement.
{"formula": "Y2SiO5", "space_group": "C2/c", "property": "relaxed structure and ground state", "method": {"name": "r²SCAN+D3", "program": "dft", "in_general": "The crystal is relaxed with density functional theory in a plane-wave PAW code, using r²SCAN+D3, with spin. That is r²SCAN, a meta-GGA functional, with the D3(BJ) correction for dispersion forces. DFT starts from a learned potential's guess (PET-MAD or PET-OMat) where that lies near the starting structure, and from the starting structure too where the guess goes far. A few collinear magnetic orders are tried wherever a moment survives, and the relaxation keeps the starting symmetry unless such an order lowers it. All this is at 0 K, for perfectly ordered crystals, without zero-point energy, spin–orbit coupling or a Hubbard U. D3 adds an attraction between pairs of atoms, whose strength goes by their elements and their numbers of neighbours. It is used with Becke–Johnson damping and without its three-body term. D4 has one, but its pair terms differ too, since they depend on charges and have other fitted numbers. In the binding between layers, chains or molecules, that difference outweighed the triples in about half of 38 crystals that we compared. For some elements the pairs' strength can change abruptly with the number of neighbours, which put steps of up to 75 meV per atom in the energies of their measured crystals as we scaled the cells. Such steps turned up with Cr, Mn, Fe, Co, Ni, Ge, Mo, Tc, Ru, Pd, In, Sn, W, Re, Tl and Pb, though seldom with some of them."}, "values": {"volume_Å3_per_atom": 13.24, "density_g_per_cm3": 4.48, "formation_energy_eV_per_atom": -3.695, "band_gap_eV": 5.53, "least_direct_gap_eV": 5.53, "magnetic_order": "none"}, "structure": {"cell": {"a": 14.4, "b": 6.701, "c": 10.378, "beta": 122.22}, "sites": [["Y", "8f", 0.0366, 0.2448, 0.4639], ["Y", "8f", 0.1408, 0.127, 0.8337], ["Si", "8f", 0.1812, 0.4092, 0.309], ["O", "8f", 0.0186, 0.0966, 0.8986], ["O", "8f", 0.0891, 0.5026, 0.1442], ["O", "8f", 0.1183, 0.211, 0.3185], ["O", "8f", 0.2038, 0.1453, 0.6742], ["O", "8f", 0.1998, 0.435, 0.941]], "relaxed_in": "r²SCAN+D3", "starting_structure": "a measured one from the Crystallography Open Database", "before_relaxation": {"space_group": "C2/c", "cell": {"a": 14.402, "b": 6.721, "c": 10.41, "beta": 122.2}, "sites": [["Y", "8f", 0.037, 0.243, 0.466], ["Y", "8f", 0.141, 0.122, 0.835], ["Si", "8f", 0.181, 0.407, 0.308], ["O", "8f", 0.015, 0.102, 0.897], ["O", "8f", 0.089, 0.498, 0.143], ["O", "8f", 0.118, 0.213, 0.318], ["O", "8f", 0.202, 0.157, 0.67], ["O", "8f", 0.203, 0.429, 0.94]]}}, "measured": ["Measured at an unlisted temperature: a = 14.402 Å, b = 6.721 Å, c = 10.410 Å and β = 122.20° (Kristallografiya 15, 926, 1970; COD 1542007). The relaxed volume is 0.6% smaller. In the measured cell, the relaxed fractional coordinates put every atom within 0.09 Å of its measured place."], "notes_on_the_results": {"notes": ["Relaxed Y₂SiO₅: space group C2/c, 32 atoms in the primitive cell, 13.24 Å³ per atom, 4.48 g/cm³", "Neighbours: Y1 has 7 O at 2.20 to 2.58 Å [1 more O at 3.28 Å]. Y2 has 6 O (1 at 2.20, 4 at 2.28 and 1 at 2.29 Å) [1 more O at 3.00 Å]. Si has 4 O (1 at 1.61, 2 at 1.63 and 1 at 1.64 Å) [SiO₄ tetrahedron, angles 102 to 115°]. O1 has 4 Y (2 at 2.20, 1 at 2.29 and 1 at 2.36 Å). O2, O4 and O5 have 1 Si at 1.61 to 1.63 Å and 2 Y at 2.28 to 2.33 Å. O3 has 1 Si at 1.64 Å and 3 Y (1 at 2.28, 1 at 2.37 and 1 at 2.58 Å). The shortest Y–Si distance is 3.10 Å, Y–Y 3.39 Å and Si–Si 3.98 Å.", "Formation energy: −3.695 eV per atom, from hcp Y (space group P6_3/mmc, ferromagnetic in r²SCAN+D3, unlike the real metal; the moments lower it by about 40 meV per atom), Si (space group Fd-3m) and O₂ molecules.", "Magnetism: no moments survive from a start with parallel spins.", "Band gap (r²SCAN+D3): 5.53 eV, direct, at Γ."]}, "run_times": {"this_calculation": ["The learned potential PET-MAD, first guess at the structure, which DFT may not use (32 atoms): 14 s on 4 vCPUs (Intel Xeon).", "r²SCAN+D3 single point, 2 runs (32 atoms): 15 s (108 k-points) and 45 s (30 k-points, spin-polarised) on 16 vCPUs (Intel Xeon).", "r²SCAN+D3 relaxation (32 atoms, 30 k-points, 7 steps): 29 s on 16 vCPUs (AMD EPYC).", "r²SCAN+D3 single point with band energies, 2 runs (32 atoms, 30 k-points): 10 s (bands at 21 k-points) and 12 s (bands at 65 k-points) on 16 vCPUs (AMD EPYC).", "s-dftd3, D3 dispersion energies at several volumes (32 atoms): 1 s on 4 vCPUs (AMD EPYC).", "Together these used 31 vCPU-minutes."]}}